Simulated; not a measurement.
{"formula": "Y3Se2S", "space_group": "P-3m1", "property": "Bader charges", "method": {"name": "r²SCAN, with Bader's analysis of the density", "program": "our DFT code", "known_error": "In our tests on over 100 crystals, our DFT code's and VASP's mean charges of an element differed by 0.01 e in the median, and by about 0.3 e at most, in perchlorates, where our DFT code's match a calculation with all the electrons."}, "notes": ["A Bader charge is not an oxidation state: in a salt it's usually smaller, and in an alloy it also counts how the atoms share the space.", "Our own script averages the atoms' charges, and gives any maximum of the density on a bond between two like atoms of a non-metal or metalloid to those atoms.", "Electrons between the atoms, as in an electride, count as an atom's unless the density has a maximum there."], "values": {"mean_charges_e": {"Y": 1.7, "Se": -1.65, "S": -1.79}, "mean_basin_volumes_Å3": {"Y": 15.9, "Se": 31.2, "S": 27.4}}, "structure": {"cell": {"a": 4.008, "c": 9.893}, "sites": [["Y", "1a", 0, 0, 0], ["Y", "2d", "1/3", "2/3", 0.3479], ["Se", "2d", "1/3", "2/3", 0.8282], ["S", "1b", 0, 0, 0.5]], "relaxed_in": "r²SCAN", "starting_structure": "a calculated one from the Open Quantum Materials Database"}, "ground_state": {"method": "r²SCAN", "program": "our DFT code", "energy_above_hull_meV_per_atom": 16, "magnetic_order": "none"}, "run_times": {"this_property": ["Our DFT code, r²SCAN single point with Bader charges (6 atoms, 735 k-points): 10 s on 4 vCPUs (AMD EPYC)."]}}